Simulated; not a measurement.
{"formula": "CuFe2O4", "space_group": "Imma", "property": "relaxed structure and ground state", "method": {"name": "PBE", "program": "dft", "in_general": "The crystal is relaxed with density functional theory in a plane-wave PAW code, using PBE, a GGA functional, with spin. DFT starts from a learned potential's guess (PET-MAD or PET-OMat) where that lies near the starting structure, and from the starting structure too where the guess goes far. A few collinear magnetic orders are tried wherever a moment survives, and the relaxation keeps the starting symmetry unless such an order lowers it. All this is at 0 K, for perfectly ordered crystals, without zero-point energy, spin–orbit coupling, a Hubbard U or long-range dispersion forces.", "caveats": ["The ground state's runs didn't search the filling of the open d or f shell, so a state of lower energy, perhaps with a gap, may have been missed.", "CuFe₂O₄ is a mostly inverse spinel, cubic when quenched and tetragonal when cooled slowly, with Cu and Fe mixed on the octahedral sites. This is an ordered model of the wholly inverse one, in Imma."]}, "structure": {"cell": {"a": 5.758, "b": 5.782, "c": 8.977}, "sites": [["Cu", "4a", 0, 0, 0], ["Fe", "4c", 0.25, 0.25, 0.25], ["Fe", "4e", 0, 0.25, 0.6126], ["O", "8h", 0, 0.0134, 0.2694], ["O", "8i", 0.234, 0.25, 0.0122]], "relaxed_in": "PBE", "starting_structure": "a guess, made by putting its elements into the structure of NiFe2O4 from the Materials Project", "before_relaxation": {"space_group": "Imma", "cell": {"a": 5.936, "b": 5.939, "c": 8.341}, "sites": [["Cu", "4a", 0, 0, 0], ["Fe", "4c", 0.25, 0.25, 0.25], ["Fe", "4e", 0, 0.25, 0.6225], ["O", "8h", 0, 0.0135, 0.2477], ["O", "8i", 0.2404, 0.25, 0.0084]]}}, "values": {"volume_Å3_per_atom": 10.67, "density_g_per_cm3": 5.32, "formation_energy_eV_per_atom": -1.047, "band_gap_eV": 0.0, "magnetic_order": "ferrimagnetic", "net_spin_moment_μB_per_formula_unit": 0.96, "largest_atomic_spin_moment_μB": 3.48}, "notes_on_the_results": {"notes": ["Relaxed CuFe₂O₄: space group Imma, 14 atoms in the primitive cell, 10.67 Å³ per atom, 5.32 g/cm³", "Neighbours: Cu has 6 O (4 at 1.98 and 2 at 2.42 Å) [CuO₆ octahedron, uneven bonds, angles 85 to 95°]. Fe1 has 6 O (4 at 1.99 and 2 at 2.14 Å) [FeO₆ octahedron, angles 87 to 93°]. Fe2 has 4 O (2 at 1.86 and 2 at 1.90 Å) [FeO₄ tetrahedron]. O1 has 3 Fe (1 at 1.86 and 2 at 1.99 Å) and 1 Cu at 2.42 Å. O2 has 2 Fe at 1.90 and 2.14 Å and 2 Cu at 1.98 Å. The shortest Fe–Fe distance is 2.88 Å, Cu–Cu 2.89 Å and Cu–Fe 3.03 Å.", "Formation energy: −1.047 eV per atom, from fcc Cu (space group Fm-3m), ferromagnetic bcc Fe (space group Im-3m) and O₂ molecules.", "Magnetism: ferrimagnetic, with a net moment of 0.96 μB per formula unit (μ₀M = 0.149 T). Spins are parallel out to 2.88 Å, and opposed in all of the Fe1–Fe2 pairs at 3.46 Å and in none of the Fe2–Fe2 pairs at 3.53 Å. The moments within atomic spheres, whose radii are about 0.4 of each atom's shortest bond and so grow with it, are Cu 0.47, Fe1 3.48, Fe2 −3.14, O1 0.06, O2 0.08 μB.", "This is the lowest state found from 39 collinear starts. On one structure close to the final one, rougher runs with fewer k-points give the states these energies in meV per Fe, by the share of pairs that are opposed: this order (none of Fe1–Fe1 at 2.88 Å, all of Fe1–Fe2 at 3.46 Å and none of Fe2–Fe2 at 3.53 Å), −391; none of Fe1–Fe1 at 2.88 Å, all of Fe1–Fe2 at 3.46 Å and all of Fe2–Fe2 at 3.53 Å, −251; all of Fe1–Fe1 at 2.88 Å, half of Fe1–Fe2 at 3.46 Å and all of Fe2–Fe2 at 3.53 Å, −140; parallel on Fe1 and Fe2 with Cu opposed, 0. With each relaxed and with the full k-points, this state lies 174 meV per Fe below the state whose large Fe spins are parallel. The list leaves out further states, from −79 up.", "Band gap (PBE): none, as the valence and conduction bands overlap, by at least 0.25 eV. The density of states at the Fermi level, averaged over about 0.1 eV, is 0.15 per eV per atom. Its spin polarisation is 20%, in favour of the minority spin. It isn't a half-metal: the majority spin has a gap of 0.59 eV, but the Fermi level lies 0.17 eV below it."]}, "run_times": {"this_calculation": ["The learned potential PET-OMat, first guess at the structure, which DFT may not use (14 atoms): 7 s on 4 vCPUs (AMD EPYC).", "PBE single point, 16 runs (spin-polarised): from 11 s (14 atoms, 5×5×5 k-mesh, light settings) to 90 s (28 atoms, 64 k-points, light settings) on 4 vCPUs, summing to 8.7 min.", "PBE relaxation, 6 runs (14 atoms, spin-polarised): from 10 s (245 k-points, 6 steps) to 36 s (300 k-points, 10 steps) on 16 vCPUs, summing to 2.2 min.", "PBE single point, 27 runs: from 5 s (14 atoms, 5×5×5 k-mesh, light settings) to 1.8 min (14 atoms, 5×5×5 k-mesh, spin-polarised, light settings) on 4 vCPUs, summing to 11 min.", "PBE single point, 5 runs (14 atoms, spin-polarised): from 9 s (5×5×5 k-mesh, light settings) to 14 s (576 k-points) on 16 vCPUs, summing to 52 s.", "PBE single point with band energies, 5 runs (14 atoms, 576 k-points, spin-polarised): from 14 s (bands at 15 k-points) to 48 s (bands at 231 k-points) on 16 vCPUs, summing to 2.3 min.", "Together these used 2.8 vCPU-hours."]}}